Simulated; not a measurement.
{"formula": "Zn3BeO4", "space_group": "Pmn2_1", "property": "point defect", "of": {"defect": "Li on Be's site"}, "method": {"name": "HSE06 supercell at one k-point, with the atoms held where r²SCAN left them after a search in PBEsol, and corrected for its size", "program": "VASP 6.6.1, with our DFT code for the band gap and the permittivities, and pydefect 0.10.1 for the correction", "known_error": "Only two deep acceptors' levels were checked, which were 0.06 and 0.13 eV deeper than measured; it binds localised holes less deeply than our study in r²SCAN, by up to 2 eV in the widest gaps."}, "notes": ["Charges from +1 to −1 were calculated, in a supercell of 64 atoms whose images lie 9.6 Å apart. There, at one mean-value k-point, away from Γ, VASP relaxed eleven defect structures with PBEsol, and then, with r²SCAN, the best at each charge that the defect held. A relaxation stops, often at its first step in the second functional, once it is predicted to gain under 4 meV more in the first or 8 meV in the second, and that gain is counted. One that runs out of steps may have up to 50 meV left. The size correction (after Kumagai and Oba) uses a static permittivity of 8.3 to 9.0 by axis.", "Only the nearest neighbours are listed, so longer bonds may be left out.", "The remaining notes are on the crystal's structure and ground state.", "The gap of an oxide of Zn, Cd, In or tetravalent Sn in r²SCAN is often half the real one."], "caution": "Some of these results are doubtful; see the notes after them.", "values": {"host_band_gap_eV": 3.48, "stable_charges": [0, -1], "further_charges_may_be_stable": true, "transition_levels": [{"charges": "0/-1", "above_valence_band_eV": null, "below_conduction_band_eV": null}]}, "structure": {"cell": {"a": 6.163, "b": 5.35, "c": 5.011}, "sites": [["Zn", "2a", 0, 0.1536, 0], ["Zn", "4b", 0.2476, 0.3283, 0.4979], ["Be", "2a", 0, 0.8273, 0.4966], ["O", "2a", 0, 0.1199, 0.6066], ["O", "2a", 0, 0.8229, 0.1689], ["O", "4b", 0.2231, 0.6817, 0.6047]], "relaxed_in": "r²SCAN", "starting_structure": "a calculated one from the Alexandria database"}, "ground_state": {"method": "r²SCAN", "program": "our DFT code", "energy_above_hull_meV_per_atom": 23, "magnetic_order": "none"}, "notes_on_the_results": {"notes": ["VASP then ran HSE06 on two of the defect's structures and on the perfect cell, with the atoms held. Those are the states that were stable in r²SCAN or might become so, and the hybrid hasn't tested any other charge. The valence-band top is the perfect cell's highest level, moved by r²SCAN's step from its k-point to the true top, and the gap of 3.5 eV is HSE06's by our DFT code.", "As the Fermi level rises through the gap, the defect's charge goes from 0 to −1. (0/−1) isn't settled: at a charge of 0, the study in r²SCAN, with self-interaction taken out, traps its hole, and the hybrid binds it less than that study does, and by under 0.6 eV if at all, on a structure from that study. It isn't known whether the defect can turn positive.", "Counting from the valence-band top, the study from r²SCAN's energies, in the same gap, has (0/−1) at 0.80 eV. That study's energy at a charge of 0 isn't plain r²SCAN's, whose self-interaction tends to spread a carrier. The trapped hole's energy is taken from its orbital, as calculated in the same structure without that carrier.", "At a charge of −1, it has 4 O at 1.86 to 1.89 Å, where Be had 4 O at 1.64 to 1.67 Å.", "With self-interaction taken out, the study in r²SCAN traps a hole 0.80 eV from the valence-band top, at a charge of 0. Methods can differ by half an eV or more on such a carrier, even on one structure.", "These further numbers aren't settled. A state at a charge of 0 isn't counted, since a carrier is bound less than in r²SCAN with its self-interaction taken out. If it is counted, then by HSE06's own states, at 0 and −1, (0/−1) lies 0.45 eV above the valence-band top. The energy of so spread a hole depends on the cell. At its one k-point, the perfect crystal's highest filled level lies 0.13 eV below the valence-band top, and the hole gains up to 0.20 eV by exchange with itself.", "No starting structure put a second hole into the first one's distortion, so a state with two may lie lower than any here, which would deepen its level or add one.", "HSE06 often makes so wide a gap too narrow, by a few tenths of an eV or, in the widest, by over 2 eV, so levels may lie further from one edge or both than is given, and one just inside the true gap may be missed.", "The remaining notes are on the crystal's structure and ground state.", "Learned potentials relaxed some other structures of this formula and put them higher, and DFT didn't calculate them, so one may still be lower."]}, "run_times": {"this_property": ["Our DFT code, r²SCAN single point (16 atoms, 72 k-points): 12 s on 4 vCPUs (AMD EPYC).", "Our DFT code, HSE06 single point (16 atoms, 64 k-points): 37 s on 16 vCPUs (AMD EPYC).", "Our DFT code, r²SCAN single point with band energies (16 atoms, 108 k-points, bands at 4 k-points): 17 s on 4 vCPUs (AMD EPYC).", "Our DFT code, r²SCAN DFPT Γ-point phonons, permittivity and Born charges with their ground state (16 atoms, 96 k-points, further k-points of its own for the field's response): 62 s on 16 vCPUs (AMD EPYC).", "pydefect, finite-size charge corrections, 19 runs: 2 to 3 s each on 4 vCPUs (AMD EPYC), summing to 49 s.", "Its runs, timed or not, include those on the perfect crystal, and the semilocal search for the defect's structures."]}}